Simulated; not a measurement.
{"formula": "Yb4Hf3O12", "space_group": "P-1", "property": "magnetic ground state among collinear orders", "method": {"name": "r²SCAN", "program": "dft", "known_error": "On compounds of Ce, Yb and the actinides in our tests, it told rightly whether a magnet has a net moment or is an antiferromagnet in 29 of 41, and gave moments to 30 of 43 that have no magnetic order. Its competing phases and elements may have used any of our builds. Put on one zero, their energies agreed within 0.13 meV per atom in nine of ten, but about one magnetic run in fifty ended in another state."}, "notes": ["The moments are spins alone, and a site's is that within a sphere whose radius is about 0.4 of its atom's shortest bond.", "A label such as Yb1 counts that element's sites, in the structure's order.", "The values with spin–orbit coupling rest on a further run, with no atom moved and the spins started along c. All the others leave it out.", "r²SCAN binds trivalent Yb too weakly, by about 0.6 eV for each Yb atom beyond its usual error, and divalent YbCl₂ by 0.4, in our tests against measurement. It also puts Yb's filled 4f levels too high, which narrows the gap of a compound of divalent Yb or closes it.", "Beside the open 4f shell of trivalent Ce, Eu or Yb, the gap in r²SCAN usually opens at the 4f levels, and was 4 to 8 times too narrow in our tests on five oxides.", "With spin–orbit coupling a gap in r²SCAN is usually too narrow, so it needn't be nearer the real one than the gap without."], "caution": "Some of these results are doubtful; see the notes after them.", "structure": {"cell": {"a": 6.25, "b": 6.278, "c": 6.442, "alpha": 99.77, "beta": 98.63, "gamma": 99.54}, "sites": [["Yb", "2i", 0.304, 0.135, 0.609], ["Yb", "2i", 0.3896, 0.6999, 0.8661], ["Hf", "1a", 0, 0, 0], ["Hf", "2i", 0.1498, 0.6036, 0.3275], ["O", "2i", 0.0252, 0.6771, 0.8867], ["O", "2i", 0.0795, 0.9161, 0.3066], ["O", "2i", 0.1726, 0.4291, 0.5741], ["O", "2i", 0.3151, 0.0673, 0.9408], ["O", "2i", 0.4121, 0.8125, 0.5666], ["O", "2i", 0.4146, 0.583, 0.179]], "relaxed_in": "r²SCAN", "starting_structure": "a guess, made by putting other elements into another crystal's structure, and relaxing or resizing it with learned potentials"}, "values": {"magnetic_order": "antiferromagnetic", "kind_of_order_is_decided_in_this_method": false, "net_moment_μB_per_formula_unit": 0.0, "site_moments_μB": {"Yb1": [0.92, -0.92], "Yb2": [0.92, -0.92]}, "with_spin_orbit": {"sizes_of_spin_moments_μB": {"Yb": 0.85}}, "without_it_on_the_same_k_points": {"sizes_of_spin_moments_μB": {"Yb": 0.92}}, "list_of_orders": [{"order": "the ground state's order (spins opposed in none of the Yb1–Yb2 pairs at 3.50 Å, none at 3.52 Å, all of the Yb1–Yb1 pairs at 3.53 Å, none at 3.84 Å and all of the Yb1–Yb2 pairs at 4.04 Å)", "energy_meV_per_magnetic_atom": -0.6}, {"order": "spins opposed in none of the Yb1–Yb2 pairs at 3.50 Å, none at 3.52 Å, all of the Yb1–Yb1 pairs at 3.53 Å, all at 3.84 Å and all of the Yb1–Yb2 pairs at 4.04 Å", "energy_meV_per_magnetic_atom": -0.6}, {"order": "spins opposed in all of the Yb1–Yb2 pairs at 3.50 Å, none at 3.52 Å, none of the Yb1–Yb1 pairs at 3.53 Å, none at 3.84 Å and all of the Yb1–Yb2 pairs at 4.04 Å", "energy_meV_per_magnetic_atom": -0.3}, {"order": "parallel spins", "energy_meV_per_magnetic_atom": 0}]}, "ground_state": {"method": "r²SCAN", "program": "dft", "energy_above_hull_meV_per_atom": 0}, "notes_on_the_results": {"notes": ["By their coarse meshes of k-points, the list's energies can be several meV off.", "The lowest orders that were compared lie within 1 meV per magnetic atom of each other, so in this method the crystal would order only below about 10 K, if at all, unless other pairs of spins couple more strongly.", "Learned potentials relaxed some other structures of this formula and put them higher, and DFT didn't calculate them, so one may still be lower.", "The magnetic order is undecided, since the lowest states are too close to rank with confidence. One of them has a net moment of 4.0 μB per formula unit, and the values are for another. Spins are parallel out to 3.50 Å, and opposed in all of the Yb1–Yb1 pairs at 3.53 Å and in none of the Yb1–Yb2 pairs at 3.57 Å.", "This is the lowest state found from 35 collinear starts. The list's distances and energies, per Yb, are from rougher runs with fewer k-points, on the structure relaxed from parallel spins. With the full k-points, and relaxed only where that promised a gain, this state lies 0.6 meV per Yb below parallel spins. Relaxing this order promised next to no gain, so its structure is the one to which the parallel start relaxed. The gap depends on the order: in r²SCAN and on the same k-points, another state, with a net moment of 4.0 μB per formula unit, has a gap that is 0.08 eV narrower. In the rougher runs, an opposed order at +0.1 meV per Yb has a gap in r²SCAN that is 0.19 eV wider than parallel spins'. The list leaves out further states, from −0.1 up.", "The ground state's band edges weren't searched for again with spin–orbit coupling, so its gap with that may be too wide."]}}